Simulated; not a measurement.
{"formula": "SiSe", "space_group": "Imma", "property": "Bader charges", "method": {"name": "r²SCAN+rVV10, with Bader's analysis of the density", "program": "our DFT code", "known_error": "In our tests on over 100 crystals, our DFT code's and VASP's mean charges of an element differed by 0.01 e in the median, and by about 0.3 e at most, in perchlorates, where our DFT code's match a calculation with all the electrons."}, "notes": ["A Bader charge is not an oxidation state: in a salt it's usually smaller, and in an alloy it also counts how the atoms share the space.", "Our own script averages the atoms' charges, and gives any maximum of the density on a bond between two like atoms of a non-metal or metalloid to those atoms."], "caution": "The crystal's structure or ground state is in some doubt; see the notes after the results.", "structure": {"cell": {"a": 3.503, "b": 3.964, "c": 15.145}, "sites": [["Si", "4e", 0, 0.25, 0.0426], ["Se", "4e", 0, 0.25, 0.3592]], "relaxed_in": "r²SCAN+rVV10", "starting_structure": "a calculated one from the Alexandria database"}, "values": {"mean_charges_e": {"Si": 1.1, "Se": -1.1}, "mean_basin_volumes_Å3": {"Si": 14.5, "Se": 37.4}}, "ground_state": {"method": "r²SCAN+rVV10", "program": "our DFT code", "energy_above_hull_meV_per_atom": 66, "magnetic_order": "none"}, "notes_on_the_results": {"notes": ["The remaining notes are on the crystal's structure and ground state.", "In r²SCAN+rVV10, a gap as narrow as this crystal's is often half the real one, or less."]}, "run_times": {"this_property": ["Our DFT code, r²SCAN+rVV10 single point with Bader charges (4 atoms, 384 k-points): 11 s on 4 vCPUs (AMD EPYC)."]}}